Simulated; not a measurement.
{"formula": "Rb2CuCl4", "space_group": "Cmce", "property": "the elastic constants, and the bulk, shear and Young's moduli", "method": {"name": "small strains, starting from the crystal as relaxed in r²SCAN", "program": "VASP 6.6.1", "run_in": "r²SCAN", "as_run": ["VASP strained the relaxed crystal, in r²SCAN."], "in_general": "The cell is strained slightly along each independent direction, its atoms are relaxed, and the elastic constants are read from the stresses, in the ground state's own method and magnetic order. The moduli are Hill's means for a dense polycrystal at 0 K. They say how a perfect crystal gives at first, and nothing of when it yields or breaks. Our DFT code, VASP or ABINIT gives the forces and stresses, and our own scripts fit the constants to them. Outside our DFT code they also relax the atoms, and they correct VASP's stress for its cutoff."}, "notes": ["VASP strained the relaxed crystal, in r²SCAN."], "values": {"bulk_modulus_in_GPa": 18, "shear_modulus_in_GPa": 9, "Young's_modulus_in_GPa": 22}, "structure": {"cell": {"a": 15.664, "b": 7.146, "c": 7.149}, "sites": [["Rb", "8d", 0.3612, 0, 0], ["Cu", "4a", 0, 0, 0], ["Cl", "8d", 0.1506, 0, 0], ["Cl", "8f", 0, 0.2249, 0.2248]], "relaxed_in": "r²SCAN", "starting_structure": "a measured one from the Crystallography Open Database"}, "notes_on_the_results": {"notes": ["Elastic constants in GPa (atoms relaxed under strains of about 1%, x along a and y in the plane of a and b): C₁₁ = 42.5, C₁₂ = 11.2, C₁₃ = 11.0, C₂₂ = 29.4, C₂₃ = 9.2, C₃₃ = 28.9, C₄₄ = 13.7, C₅₅ = 5.1, C₆₆ = 5.1.", "A polycrystal, by Hill's mean: bulk modulus 17.9 GPa, shear modulus 8.6 GPa, Young's modulus 22.3 GPa, Poisson's ratio 0.29."]}, "run_times": {"this_calculation": ["The learned potential PET-OMat, finite-difference Hessian to precondition DFT's relaxation, 7 runs (14 atoms): 11 to 12 s each on 4 vCPUs, summing to 81 s.", "VASP, r²SCAN relaxation in a fixed cell for the elastic constants, 6 runs (14 atoms, 144 k-points, spin-polarised, 3 steps): 17 to 28 min each on 32 vCPUs, summing to 2.2 h.", "VASP, r²SCAN relaxation in a fixed cell for the elastic constants (14 atoms, 144 k-points, spin-polarised, 2 steps): 17 min on 16 vCPUs (AMD EPYC).", "VASP, r²SCAN single point for the elastic constants (14 atoms, 144 k-points, spin-polarised): 8.1 min on 16 vCPUs (Intel Xeon).", "Together these used 78 vCPU-hours."]}}